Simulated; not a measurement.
{"formula": "FeGeMoO6", "space_group": "P4_2nm", "property": "lattice thermal conductivity", "of": {"temperature_K": 600}, "method": {"name": "the phonons' Boltzmann equation with three-phonon, four-phonon and isotope scattering but none by spins, and wave-like tunnelling between branches, on forces from r²SCAN+U", "program": "The DFT code, phono3py 4.13 and FourPhonon 1.3, with our own scripts for the force constants", "known_error": "In our test of r²SCAN near 300 K on 44 crystals that are bonded in three dimensions, it lay typically 13% above single crystals' measured values and 50% above polycrystals', and one in ten was off by a factor of 2. None of those was a metal or a magnet, or held hydrogen."}, "notes": ["The crystal is taken as perfectly ordered, and any mixing of its elements on one kind of site, as in a solid solution, would usually lower the conductivity, and greatly if their masses differ widely.", "The conductivity is a mean over directions, for the perfect lattice as it is at 0 K, whether or not that survives to this temperature.", "The force constants were fitted to the forces in 40 randomly displaced supercells, with Born charges found by perturbation theory with PBEsol+U, on the crystal as relaxed in that, with a U of 3.5 eV on Fe and 4.38 eV on Mo.", "The forces are those of the antiferromagnetic state that was calculated, at 0 K. Heat that the spins carry is left out, and so is their scattering of phonons. That scattering would lower the lattice's part, above all where the spins are disordered. In our test at 300 K, MnF₂, MnO and MnTe, and NiO and Fe₂O₃ with a U, came out at 0.7 to 1.4 times their measured conductivities, but Cr₂O₃ at 3.4 times.", "The strongest bonds set the cubic forces' share, which says little of a loosely held atom.", "The carriers' medians are weighted by the heat that each mode carries, and that of the free path needn't be the product of the other two. These medians follow whichever modes still carry the heat, so more scattering can raise them.", "Branches are counted from the lowest at each wavevector.", "The phonons' mesh has 405 wavevectors, and a listed mode's share of the heat is that of all its equivalent wavevectors together. The modes nearest Γ also stand for the longer waves that the mesh misses, so their shares, and those of the lowest frequencies, depend on the mesh.", "Tunnelling between branches is in the conductivity, and is left out of the shares of the heat and of the medians.", "The heat capacity and the diffusivity too are the vibrations' alone.", "Wavevectors q are in the reciprocal axes of the conventional cell.", "The remaining notes are on the crystal's structure and ground state.", "The gap in r²SCAN+U may be too narrow, but a U on Mo or W can also open a gap in a crystal that is really a metal.", "r²SCAN+U can choose the wrong magnetic order, or give one to a crystal that really has none."], "structure": {"cell": {"a": 4.528, "c": 9.044}, "sites": [["Fe", "2a", 0, 0, 0], ["Ge", "2a", 0, 0, 0.3373], ["Mo", "2a", 0, 0, 0.6698], ["O", "4c", 0.1897, 0.1897, 0.4991], ["O", "4c", 0.1987, 0.1987, 0.1801], ["O", "4c", 0.2066, 0.2066, 0.836]], "relaxed_in": "r²SCAN+U (U = 2.5 eV on Fe and 2.7 eV on Mo)", "starting_structure": "a calculated one from the Alexandria database"}, "values": {"conductivity_W_per_m_K": 6.8, "conductivity_by_axis_W_per_m_K": {"a": 6.8, "b": 6.8, "c": 6.9}, "isotopically_pure_conductivity_W_per_m_K": 6.9, "conductivity_in_100_nm_grains_W_per_m_K": 5.3, "frequency_below_which_heat_is_carried_in_100_nm_grains_cm-1": {"50%": 112, "90%": 278}, "percent_of_heat_by_the_lowest_three_branches_in_100_nm_grains": 58, "lattice_thermal_diffusivity_mm2_per_s": 1.9, "isochoric_heat_capacity_MJ_per_m3_K": 3.67, "heat_carriers": {"median_free_path_nm": 20, "median_speed_km_per_s": 4.1, "median_lifetime_ps": 4.0, "percent_of_heat_capacity_that_carries_half_the_heat": 0.7}, "frequency_below_which_heat_is_carried_cm-1": {"50%": 91, "90%": 243}, "percent_of_heat_by_frequency_cm-1": {"0 to 50": 19, "50 to 100": 36, "100 to 150": 19, "150 to 200": 10, "200 to 250": 6, "250 to 300": 3, "300 to 350": 2, "over 350": 4}, "percent_of_heat_by_branch": {"1": 29, "2": 18, "3": 20, "4": 4, "5": 5, "6": 1, "7 to 54": 23}, "modes_that_carry_the_most_heat": [{"branch": 3, "at": "q = (1/9, 0, 0)", "equivalent_wavevectors": 4, "frequency_cm-1": 61, "speed_km_per_s": 7.3, "lifetime_ps": 16, "percent_of_heat": 6.1}, {"branch": 3, "at": "q = (1/9, 0, 1/5)", "equivalent_wavevectors": 8, "frequency_cm-1": 91, "speed_km_per_s": 8.1, "lifetime_ps": 6.5, "percent_of_heat": 5.1}, {"branch": 1, "at": "q = (1/9, 0, 0)", "equivalent_wavevectors": 4, "frequency_cm-1": 38, "speed_km_per_s": 4.6, "lifetime_ps": 31, "percent_of_heat": 4.7}, {"branch": 1, "at": "q = (1/9, 0, 1/5)", "equivalent_wavevectors": 8, "frequency_cm-1": 45, "speed_km_per_s": 4.0, "lifetime_ps": 19, "percent_of_heat": 3.7}, {"branch": 3, "at": "q = (0, 0, 1/5)", "equivalent_wavevectors": 2, "frequency_cm-1": 64, "speed_km_per_s": 8.6, "lifetime_ps": 14, "percent_of_heat": 3.3}, {"branch": 1, "at": "q = (2/9, 1/9, 0)", "equivalent_wavevectors": 8, "frequency_cm-1": 73, "speed_km_per_s": 6.2, "lifetime_ps": 6.6, "percent_of_heat": 2.4}, {"branch": 2, "at": "q = (1/9, 0, 1/5)", "equivalent_wavevectors": 8, "frequency_cm-1": 59, "speed_km_per_s": 5.2, "lifetime_ps": 7.2, "percent_of_heat": 2.4}, {"branch": 1, "at": "q = (1/9, 1/9, 1/5)", "equivalent_wavevectors": 8, "frequency_cm-1": 49, "speed_km_per_s": 3.5, "lifetime_ps": 17, "percent_of_heat": 2.3}], "heat_capacity_weighted_anharmonic_linewidth_percent_of_frequency": 3.9, "cubic_forces_at_classical_thermal_displacements_percent_of_harmonic": 19, "four_phonon_percent_of_heat_carrying_phonons_scattering": 7, "tunnelling_percent_of_conductivity": 15}, "ground_state": {"method": "r²SCAN+U", "program": "dft", "energy_above_hull_meV_per_atom": 13, "magnetic_order": "antiferromagnetic"}, "notes_on_the_results": {"notes": ["The conductivity would be 7% higher without four-phonon scattering, and unchanged in the relaxation-time approximation.", "Our own correction for the longest sound waves, which phono3py's mesh samples poorly, gives 13% of the conductivity.", "The grains' walls are taken to scatter every phonon. The conductivity in grains includes 1.0 W/(m K) of tunnelling, which was calculated again with the walls' scattering added to the modes' widths.", "Tunnelling isn't calculated again for the mean values without four-phonon scattering and with one isotope of each element, but is held at 1.0 W/(m K).", "By the fitted force constants, the lowest optical mode at Γ is 118 cm⁻¹, moving the atoms mostly perpendicular to c, with 61% of its kinetic energy on Mo, 23% on Ge and 10% on Fe; and the lowest mode of the waves that double the cell, at Z, is 78 cm⁻¹, moving the atoms mostly perpendicular to c, with 32% of its kinetic energy on Mo, 24% on Ge, 22% on Fe and 21% on O. A mode can be low because its atoms are heavy, so these shares needn't show which atom is held most loosely.", "A separate calculation of its harmonic spectrum, by frozen waves, found no imaginary mode at its own wavevectors."]}, "run_times": {"this_property": ["Drawing of randomly displaced supercells: 4 s on 4 vCPUs (AMD EPYC).", "r²SCAN+U single point, 44 runs (spin-polarised): from 48 s (144 atoms, 4 k-points) to 5.4 min (180 atoms, 12 k-points) on 16 vCPUs (AMD EPYC), summing to 82 min.", "PBEsol+U single point, 2 runs (36 atoms, 32 k-points, spin-polarised): 24 to 28 s each on 4 vCPUs (AMD EPYC).", "PBEsol+U single point (36 atoms, 100 k-points, spin-polarised): 17 s on 16 vCPUs (AMD EPYC).", "PBEsol+U search for the lowest filling of the orbitals (36 atoms, 9 k-points, spin-polarised, light settings): 98 s on 4 vCPUs (AMD EPYC).", "PBEsol+U relaxation (36 atoms, 32 k-points, spin-polarised, 6 steps): 21 s on 16 vCPUs (AMD EPYC).", "PBEsol+U single point with band energies, 3 runs (36 atoms, 100 k-points, spin-polarised): from 37 s (bands at 14 k-points) to 46 s (bands at 29 k-points) on 16 vCPUs (AMD EPYC), summing to 2.1 min.", "PBEsol+U DFPT permittivity and Born charges with their ground state (36 atoms, 36 k-points, further k-points of its own for the field's response, spin-polarised): 47 s on 16 vCPUs (AMD EPYC).", "phono3py and FourPhonon, phonon Boltzmann transport with three-phonon scattering and randomly sampled four-phonon processes, after a fit of force constants to given forces (18 atoms, 405 three-phonon q-points): 6.7 min on 16 vCPUs (AMD EPYC).", "Together these used 25 vCPU-hours."]}}